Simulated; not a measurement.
{"formula": "RhPt", "space_group": "Pmmn", "property": "optical response and colour of a metal", "method": {"name": "r²SCAN", "program": "dft", "known_error": "In our tests on 21 metals, its reflectance near 633 nm missed the measured one by 4 percentage points in the median, but by 19 to 28 in copper, TiN and AuAl₂, and in an earlier test by 38 in VN."}, "notes": ["The spectrum is that of independent particles, without local fields or spin–orbit coupling. The free electrons' damping isn't calculated, but taken as 0.1 eV. The transitions between bands are smeared by 0.1 eV, and their lifetimes, which would smooth peaks and dips, are left out.", "A reflectance is a flat surface's at normal incidence, and the colour is that of its mirror reflection in daylight. They and ε are means over polarisations. The film is free-standing and has that mean ε, and the sunlight is AM1.5G. The sphere is far smaller than the wavelength, and a value for a range is a mean over photon energy.", "These are the figures of the magnetic order that is given, and can change much with that order. The plasma energy and colour can be far off if the moments are false.", "The lowest plasmon is taken as the first energy at which ε₁ rises through zero with an ε₂ under 2, or under 5 if that zero is sharp."], "caution": "The crystal's structure or ground state is in some doubt; see the notes after the results.", "structure": {"origin_choice": 2, "cell": {"a": 2.736, "b": 3.865, "c": 5.489}, "sites": [["Rh", "2a", 0.25, 0.25, 0.1195], ["Pt", "2a", 0.25, 0.25, 0.63]], "relaxed_in": "r²SCAN", "starting_structure": "a calculated one from the Alexandria database"}, "values": {"unscreened_plasma_energy_of_free_electrons_eV": 7.7, "least_unscreened_plasma_energy_over_polarisations_eV": 7.27, "polarisation_of_plasmon_and_onset": "none, as they are those of the mean ε", "lowest_plasmon_eV": null, "interband_onset_eV": null, "reflectance_percent": {"450 nm": 77, "550 nm": 81, "633 nm": 81, "650 nm": 81}, "permittivity_at_633_nm": {"ε1": -32, "ε2": 27}, "interband_ε2": {"0.5 eV": 222, "0.75 eV": 88, "1 eV": 61, "1.25 eV": 47, "1.5 eV": 37, "2 eV": 26, "3 eV": 12, "5 eV": 4.1}, "plasmonic_quality_−ε1/ε2_at_633_nm": 1.2, "colour_CIELAB": {"L*": 92, "a*": -1, "b*": 3, "C*": 3}, "sunlight_absorbed_by_an_opaque_piece_percent": 17, "daylight_through_a_10_nm_film_percent": 13, "width_of_hyperbolic_range_eV": 0.0, "absorption_of_a_small_sphere_in_water_um2_per_um3": {"400 to 700 nm": 7.8, "700 to 1350 nm": 1.5}, "mean_interband_ε2_from_800_to_2500_nm": 74}, "ground_state": {"method": "r²SCAN", "program": "dft", "energy_above_hull_meV_per_atom": 11, "magnetic_order": "ferromagnetic", "kind_of_order_is_decided_in_this_method": false}, "notes_on_the_results": {"notes": ["The free electrons' plasma energy is 7.70 eV (7.9 along a, 7.3 along b and 7.9 along c). The mean ε₁ first rises through zero at 8.25 eV, but with an ε₂ of 2.5 that is too damped to count as a plasmon. With such a loss a zero counts only if its width is under a fifth of its energy, and this one's width is 4.09 eV. The mean ε has no plasmon up to 24 eV.", "The mean ε₂ of the transitions between bands is already over 1 at 0.3 eV, the lowest energy that is looked at, so no onset is given.", "The absorption of a small sphere of it in water has no strong, clear peak between 0.5 and 5 eV, but rises to 117 μm² per μm³ by 5 eV. The sphere's plasmon needs ε₁ near −3.5 and a small ε₂.", "From 7.78 eV to 8 eV, the highest that is looked at, ε₁ is negative for one polarisation and positive for another. But to count as hyperbolic it has to be larger in size than ε₂ in both, and no such range is 0.05 eV wide. Within that stretch it comes nearest at 7.99 eV, where ε is −0.55 + 3.0i along a, −0.22 + 2.8i along b and 0.07 + 2.6i along c.", "The remaining notes are on the crystal's structure and ground state.", "The crystal lies 11 meV per atom above another structure of this formula, one from Alexandria in space group I4_1/amd.", "The magnetic order is undecided, since the lowest states are too close to rank with confidence. DFT often gives a metal weak moments that the real one lacks, so this one's may not be real.", "The moments vanish in a run with spin–orbit coupling, so the magnetic order that is given may exist only without it."]}, "run_times": {"this_property": ["r²SCAN single point with independent-particle optics (4 atoms, 3,564 k-points, 1,782-point k-mesh for the optics, 77 bands, k·p interpolation between the k-points, spin-polarised): 91 s on 16 vCPUs (Intel Xeon)."]}}